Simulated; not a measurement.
{"material": "amorphous SiO₂/largely crystalline HfO₂ with an oxide layer of 50% Sc and 50% Y", "family": "dipole layers between amorphous silica and largely crystalline hafnia", "design": {"dopant": "Y", "codopant": "Sc", "share": 50}, "added_cations_1e14_per_cm2": {"Sc": 3.63, "Y": 3.63}, "method": "Learned potentials made this structure. NEP89 quenched the two films, and PET-MAD relaxed them, and then, with every mass set to 25 u, melted the middle of the stack at 5000 K, held it at 3200 K for 4.5 ps, cooled it to 1400 K in 9 ps and then to 100 K, and relaxed it. r²SCAN at 500 eV (PAW, Γ point, dipole correction) then relaxed it for up to 12 steps, towards 0.12 eV/Å. Atoms tagged 0 stayed where the potentials put them, and those tagged 2 moved as one body. The undoped stacks' and crystalline oxides' values were calculated beforehand in the DFT code, with the same PAW files. A threshold shift is the vacuum step of a blank, which is the same stack with a layer of HfO₂, less this stack's.", "check_against_measurements": "This method missed its check: for six elements, differences between mean shifts were 0.32 V off, where 0.25 was allowed and predicting no change gives 0.44. That supports a large change's direction, and not its size. The other quantities are unchecked. Measured with Sc alone, in other stacks: −0.05 V for a whole film of its oxide, with fixed charge taken out (Adachi et al., ECS Transactions 11(4), 157, 2007). Measured with Y alone, in other stacks: −0.14 V for 0.1 nm of its oxide, and −0.22 V for 0.7 nm (Zheng et al., IEEE Transactions on Electron Devices, 2022).", "limits": "There is no silicon channel, gate metal or fixed charge, and the layer was put at the interface by hand. The potentials have no explicit long-range electrostatics. PET-MAD's energies favour large dipoles more than r²SCAN's do, so it probably exaggerates differences between layers. The slab's free faces can set its gap. The melt's height is fixed by an assumed volume for each oxide, which the added thickness mostly repeats.", "note": "This is one small glass. Its step scatters from glass to glass by 0.6 to 1.2 V, depending on the layer, so only the mean of many is a prediction. A state's shares are as the DFT code divides it among the atoms, and another division would give other shares.", "zero_of_the_shifts": "The blank only adds HfO₂ to HfO₂, which should shift nothing, yet its vacuum step lies 0.26 ± 0.05 V from that of the stack with no layer, for an unknown cause. So the zero of these shifts is unsure by about that much, and those from the blank were mostly more negative than the measured ones.", "threshold_shift_of_all_cells_V": {"mean": -0.287, "standard_error": 0.081, "cells": 128, "mean_from_the_stack_with_no_layer": -0.023}, "r2SCAN": {"vacuum_step_hafnia_less_silica_eV": -1.197, "slab_gap_eV": 4.009, "highest_filled_state_shares": {"Si": 0.0, "O": 0.95, "Hf": 0.05, "Y": 0.0, "Sc": 0.0}, "lowest_empty_state_shares": {"Si": 0.0, "O": 0.39, "Hf": 0.6, "Y": 0.0, "Sc": 0.0}, "threshold_shift_V": -1.205, "largest_force_left_eV_per_angstrom": 0.102, "dopants": {"Sc": {"effective_coordination_number": 4.34, "oxygen_bond_angstrom": 2.06, "share_of_its_oxygens_on_Si": 0.5, "share_of_its_oxygens_on_Hf": 0.56}, "Y": {"effective_coordination_number": 5.02, "oxygen_bond_angstrom": 2.239, "share_of_its_oxygens_on_Si": 0.55, "share_of_its_oxygens_on_Hf": 0.5}}, "Si_O_Si_bridges": 39, "oxygens_on_one_Si": 18, "O_O_bonds": 0}, "structure_from_the_learned_potentials": {"cell_angstrom": [10.5, 10.5, 29.0], "elements": "Si O O O O O Si Si Si O O Si O O O O Si O Si O O Si Si O O O Si O O Si O O Si Si O Si O Si O O Si Si Si O O O O O Si O O O O O O O O O Si O O O Si O Si O Si O O O Si O Hf Hf Hf O O O O O O O O O O O O Hf Hf Hf O O Hf Hf Hf O Hf Hf O Hf Hf O O O O O Hf O O O Hf Hf O Hf O O O Hf O Hf O O O O O O O O Hf O O O O O O Hf Hf Hf O Hf O O O O Y O O O O Sc O Sc O O Y Sc Y O O O O O Sc Y", "tags": "11100010111010010101100000010100011110001100100101010010101101101001010122221122211221111112112221212121112211112111221221111222221221212221112211111111111111111111", "positions_angstrom": [[9.353, 4.826, 11.356], [8.959, 5.404, 9.895], [6.264, 8.616, 13.928], [1.648, 9.165, 5.645], [3.771, 7.743, 5.267], [7.476, 1.032, 5.908], [3.086, 2.357, 13.293], [8.667, 5.42, 8.321], [6.958, 2.438, 18.404], [10.0, 1.328, 15.06], [3.138, 5.195, 11.576], [5.131, 8.196, 6.054], [0.113, 8.647, 11.91], [7.151, 5.95, 8.201], [3.136, 3.356, 7.21], [8.627, 9.251, 14.837], [9.757, 3.975, 6.299], [8.677, 5.741, 12.553], [4.71, 3.02, 7.182], [2.17, 2.918, 12.057], [1.934, 4.134, 9.516], [0.182, 9.459, 6.261], [2.316, 7.725, 5.963], [6.136, 0.165, 7.93], [9.752, 8.157, 5.924], [8.655, 4.036, 7.487], [6.038, 0.501, 6.371], [2.369, 10.029, 11.213], [9.465, 2.635, 5.494], [1.916, 4.276, 11.177], [4.958, 1.707, 6.244], [1.26, 6.576, 5.544], [10.224, 6.617, 6.109], [3.91, 10.497, 11.428], [4.498, 0.623, 10.042], [5.714, 1.251, 9.195], [7.828, 1.052, 18.3], [5.891, 5.716, 7.212], [1.317, 1.88, 8.512], [0.708, 3.971, 7.016], [7.018, 9.387, 15.128], [5.128, 8.155, 12.864], [0.189, 0.71, 8.671], [9.818, 6.382, 7.68], [7.38, 1.608, 12.675], [0.458, 9.828, 7.837], [9.933, 0.17, 5.545], [4.004, 3.325, 14.204], [9.016, 1.282, 6.261], [1.977, 1.72, 14.411], [6.062, 6.858, 6.038], [0.018, 0.26, 10.184], [9.345, 1.273, 7.882], [4.539, 5.926, 8.104], [3.828, 7.399, 9.949], [2.402, 7.455, 7.574], [0.984, 9.677, 14.795], [9.585, 5.311, 5.371], [0.743, 10.039, 11.456], [4.991, 9.334, 11.762], [4.741, 8.423, 7.625], [3.647, 8.017, 13.456], [0.723, 0.659, 14.183], [5.104, 2.772, 8.727], [7.326, 2.63, 11.447], [5.697, 9.625, 5.548], [1.774, 3.389, 8.081], [0.452, 4.869, 11.571], [5.662, 4.224, 6.613], [9.195, 6.385, 15.526], [3.788, 7.325, 8.38], [6.95, 1.744, 10.118], [4.403, 4.446, 23.293], [7.903, 9.698, 23.311], [6.153, 1.782, 22.196], [7.903, 0.666, 21.919], [2.133, 9.517, 19.488], [6.62, 0.478, 15.281], [6.155, 8.404, 23.68], [4.404, 3.193, 21.708], [7.907, 8.448, 21.726], [2.591, 6.971, 20.129], [7.732, 3.682, 14.678], [6.151, 5.593, 23.726], [6.15, 0.347, 23.732], [3.716, 9.873, 15.762], [4.384, 0.503, 18.341], [8.096, 4.872, 16.342], [4.332, 9.492, 19.616], [0.952, 4.362, 19.818], [6.187, 6.206, 20.185], [4.403, 0.666, 21.911], [0.563, 6.012, 16.378], [4.081, 2.557, 18.932], [4.402, 9.7, 23.308], [0.903, 0.667, 21.912], [0.903, 4.447, 23.299], [8.093, 5.618, 19.614], [4.405, 8.445, 21.725], [5.678, 6.979, 16.899], [7.902, 4.446, 23.297], [3.128, 4.279, 19.632], [2.653, 0.35, 23.729], [5.856, 2.493, 17.218], [6.625, 8.699, 16.53], [7.77, 3.854, 18.277], [2.655, 7.036, 22.205], [9.65, 3.154, 23.672], [6.296, 5.69, 15.366], [4.835, 5.186, 17.8], [4.277, 5.955, 19.556], [0.826, 7.857, 19.274], [9.656, 8.406, 23.682], [8.183, 10.326, 19.831], [3.369, 2.623, 17.006], [0.857, 5.879, 18.47], [7.904, 5.921, 21.913], [9.652, 1.784, 22.2], [9.846, 9.481, 18.947], [9.654, 7.037, 22.207], [2.655, 5.594, 23.726], [7.566, 6.328, 17.762], [0.882, 0.633, 17.377], [2.006, 4.671, 15.977], [2.72, 1.588, 20.094], [2.654, 3.154, 23.664], [0.898, 3.194, 21.714], [9.654, 0.349, 23.733], [2.653, 1.783, 22.195], [7.902, 3.194, 21.711], [9.532, 7.083, 20.07], [9.653, 5.594, 23.726], [0.905, 5.919, 21.912], [3.86, 6.832, 15.983], [0.903, 8.444, 21.725], [0.952, 0.751, 19.341], [0.903, 9.701, 23.307], [6.154, 7.036, 22.205], [6.152, 3.152, 23.665], [2.742, 8.286, 15.138], [9.982, 4.215, 16.578], [9.65, 1.229, 20.208], [4.404, 5.919, 21.908], [2.653, 8.406, 23.679], [4.873, 5.636, 10.633], [9.563, 4.464, 20.175], [3.922, 1.108, 12.643], [1.125, 7.012, 14.681], [6.009, 2.392, 19.768], [3.925, 4.47, 15.954], [6.355, 3.962, 11.729], [8.007, 1.735, 14.452], [5.719, 6.694, 12.364], [0.843, 8.009, 17.193], [10.042, 9.68, 16.62], [4.693, 0.916, 16.382], [1.075, 2.682, 16.506], [4.644, 7.823, 18.578], [8.828, 3.29, 11.341], [0.403, 0.636, 12.628], [6.262, 9.827, 20.003], [0.91, 2.789, 18.703], [6.851, 5.141, 13.395], [9.843, 7.588, 13.613]]}, "structure_after_r2SCAN": {"cell_angstrom": [10.5, 10.5, 29.0], "elements": "Si O O O O O Si Si Si O O Si O O O O Si O Si O O Si Si O O O Si O O Si O O Si Si O Si O Si O O Si Si Si O O O O O Si O O O O O O O O O Si O O O Si O Si O Si O O O Si O Hf Hf Hf O O O O O O O O O O O O Hf Hf Hf O O Hf Hf Hf O Hf Hf O Hf Hf O O O O O Hf O O O Hf Hf O Hf O O O Hf O Hf O O O O O O O O Hf O O O O O O Hf Hf Hf O Hf O O O O Y O O O O Sc O Sc O O Y Sc Y O O O O O Sc Y", "tags": "11100010111010010101100000010100011110001100100101010010101101101001010122221122211221111112112221212121112211112111221221111222221221212221112211111111111111111111", "positions_angstrom": [[9.334, 4.721, 11.33], [8.982, 5.331, 9.879], [6.213, 8.459, 13.787], [1.648, 9.165, 5.645], [3.771, 7.743, 5.267], [7.476, 1.032, 5.908], [3.053, 2.166, 13.218], [8.667, 5.42, 8.321], [6.942, 2.181, 18.229], [9.965, 1.153, 14.961], [3.103, 5.096, 11.655], [5.131, 8.196, 6.054], [0.091, 8.523, 11.781], [7.151, 5.95, 8.201], [3.136, 3.356, 7.21], [8.562, 9.128, 14.694], [9.757, 3.975, 6.299], [8.625, 5.636, 12.493], [4.71, 3.02, 7.182], [2.154, 2.776, 11.993], [1.971, 4.12, 9.522], [0.182, 9.459, 6.261], [2.316, 7.725, 5.963], [6.136, 0.165, 7.93], [9.752, 8.157, 5.924], [8.655, 4.036, 7.487], [6.038, 0.501, 6.371], [2.334, 9.907, 11.061], [9.465, 2.635, 5.494], [1.9, 4.182, 11.193], [4.958, 1.707, 6.244], [1.26, 6.576, 5.544], [10.224, 6.617, 6.109], [3.87, 10.364, 11.314], [4.452, 0.595, 9.978], [5.69, 1.226, 9.173], [7.822, 0.805, 18.092], [5.891, 5.716, 7.212], [1.317, 1.88, 8.512], [0.708, 3.971, 7.016], [6.954, 9.229, 14.99], [5.086, 8.021, 12.707], [0.189, 0.71, 8.671], [9.818, 6.382, 7.68], [7.345, 1.455, 12.59], [0.458, 9.828, 7.837], [9.933, 0.17, 5.545], [4.01, 3.094, 14.118], [9.016, 1.282, 6.261], [1.956, 1.516, 14.334], [6.062, 6.858, 6.038], [-0.038, 0.218, 10.153], [9.345, 1.273, 7.882], [4.539, 5.926, 8.104], [3.781, 7.315, 9.949], [2.402, 7.455, 7.574], [0.923, 9.472, 14.648], [9.585, 5.311, 5.371], [0.718, 9.919, 11.355], [4.975, 9.215, 11.613], [4.741, 8.423, 7.625], [3.603, 7.888, 13.296], [0.685, 0.478, 14.091], [5.104, 2.772, 8.727], [7.312, 2.521, 11.402], [5.697, 9.625, 5.548], [1.774, 3.389, 8.081], [0.426, 4.743, 11.584], [5.662, 4.224, 6.613], [9.162, 6.233, 15.399], [3.788, 7.325, 8.38], [6.956, 1.668, 10.058], [4.379, 4.146, 23.101], [7.879, 9.398, 23.119], [6.129, 1.481, 22.004], [7.879, 0.366, 21.727], [2.096, 9.247, 19.31], [6.526, 0.308, 15.138], [6.131, 8.104, 23.488], [4.38, 2.893, 21.516], [7.883, 8.148, 21.534], [2.542, 6.676, 19.943], [7.688, 3.522, 14.53], [6.127, 5.293, 23.534], [6.126, 0.047, 23.54], [3.66, 9.667, 15.606], [4.341, 0.255, 18.139], [8.069, 4.699, 16.185], [4.295, 9.274, 19.442], [0.933, 4.127, 19.664], [6.158, 5.951, 20.001], [4.379, 0.365, 21.719], [0.537, 5.796, 16.19], [4.077, 2.295, 18.767], [4.379, 9.4, 23.116], [0.879, 0.367, 21.72], [0.879, 4.147, 23.107], [8.067, 5.349, 19.448], [4.381, 8.145, 21.533], [5.641, 6.798, 16.751], [7.878, 4.145, 23.105], [3.114, 4.014, 19.448], [2.629, 0.05, 23.537], [5.792, 2.257, 17.093], [6.588, 8.517, 16.387], [7.734, 3.606, 18.093], [2.631, 6.736, 22.014], [9.626, 2.854, 23.48], [6.264, 5.538, 15.212], [4.811, 4.972, 17.614], [4.249, 5.703, 19.377], [0.803, 7.592, 19.082], [9.632, 8.106, 23.49], [8.152, 10.065, 19.633], [3.318, 2.422, 16.871], [0.826, 5.624, 18.278], [7.88, 5.621, 21.721], [9.628, 1.484, 22.008], [9.791, 9.186, 18.75], [9.631, 6.737, 22.015], [2.631, 5.294, 23.534], [7.504, 6.107, 17.617], [0.856, 0.386, 17.214], [1.956, 4.445, 15.783], [2.716, 1.296, 19.912], [2.63, 2.854, 23.472], [0.874, 2.894, 21.522], [9.63, 0.049, 23.541], [2.629, 1.483, 22.003], [7.879, 2.894, 21.519], [9.512, 6.802, 19.883], [9.629, 5.294, 23.534], [0.881, 5.618, 21.72], [3.82, 6.638, 15.823], [0.88, 8.144, 21.533], [0.939, 0.498, 19.168], [0.879, 9.401, 23.115], [6.13, 6.736, 22.013], [6.128, 2.852, 23.474], [2.696, 8.08, 14.989], [9.932, 4.018, 16.415], [9.626, 0.942, 20.018], [4.38, 5.619, 21.716], [2.629, 8.106, 23.487], [4.767, 5.476, 10.557], [9.545, 4.196, 19.999], [3.869, 0.913, 12.572], [1.085, 6.813, 14.499], [6.017, 2.104, 19.607], [3.875, 4.273, 15.823], [6.313, 3.826, 11.652], [7.958, 1.568, 14.368], [5.68, 6.564, 12.209], [0.864, 7.786, 17.008], [9.997, 9.443, 16.48], [4.603, 0.74, 16.173], [1.026, 2.478, 16.387], [4.604, 7.59, 18.43], [8.807, 3.191, 11.311], [0.39, 0.5, 12.539], [6.229, 9.595, 19.82], [0.883, 2.539, 18.572], [6.796, 5.019, 13.292], [9.813, 7.462, 13.472]]}, "run_times": ["melt and quench of 2 cells with the learned potential PET-MAD, 64 runs (164 atoms): 2,066 to 5,312 s each on 4 vCPUs (AMD EPYC, Intel Xeon).", "r²SCAN relaxation, 128 runs (164 atoms): 88 to 698 s each on 16 vCPUs (AMD EPYC, Intel Xeon).", "HSE06 single point, 4 runs (164 atoms): 453 to 908 s each on 16 vCPUs (AMD EPYC, Intel Xeon)."]}